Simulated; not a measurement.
{"formula": "La2Pd4AuGe3", "space_group": "P-4m2", "property": "plasma frequency and Fermi velocity", "method": {"name": "r²SCAN", "program": "The DFT code and BoltzTraP2 26.3.1", "known_error": "In our tests on 28 metals, its plasma frequencies missed the measured ones by 13% in the median and were mostly too high, most of all in the magnets Fe and FeSn, at 1.7 and 2.6 times the measured."}, "notes": ["BoltzTraP2 interpolated the bands from 252 irreducible k-points. The sums over the Fermi surface are at 300 K, without spin–orbit coupling. The plasma frequency is Drude's, unscreened. All electrons are taken to have one mean free path λ, which isn't calculated. Correlations that make electrons heavier are left out."], "structure": {"cell": {"a": 4.39, "c": 10.323}, "sites": [["La", "2g", 0, 0.5, 0.2557], ["Pd", "1a", 0, 0, 0], ["Pd", "1b", 0.5, 0.5, 0], ["Pd", "2g", 0, 0.5, 0.6435], ["Au", "1c", 0.5, 0.5, 0.5], ["Ge", "1d", 0, 0, 0.5], ["Ge", "2g", 0, 0.5, 0.8788]], "relaxed_in": "r²SCAN", "starting_structure": "a calculated one from the Alexandria database"}, "values": {"plasma_frequency_eV": 4.33, "rms_fermi_velocity_1e5_m_per_s": 4.98, "resistivity_times_mean_free_path_1e-16_ohm_m2": 14.1, "lowest_plasma_frequency_eV": 3.32, "highest_plasma_frequency_eV": 4.76, "resistivity_times_mean_free_path_along_best_axis_1e-16_ohm_m2": 11.8, "resistivity_times_mean_free_path_along_worst_axis_1e-16_ohm_m2": 22.7}, "ground_state": {"method": "r²SCAN", "program": "dft", "energy_above_hull_meV_per_atom": 42, "magnetic_order": "none"}, "notes_on_the_results": {"notes": ["The plasma frequency is 4.76 eV in the ab plane and 3.32 along c, with a root mean square of 4.33. On their own k-mesh, these sums have 0.58 states per eV and atom at the Fermi level.", "The resistivity times λ is 11.8 × 10⁻¹⁶ Ω m² in the ab plane and 22.7 along c, with a harmonic mean of 14.1."]}, "run_times": {"this_property": ["r²SCAN single point with band energies (10 atoms, 256 k-points, bands at 50 k-points): 24 s on 4 vCPUs (AMD EPYC).", "r²SCAN single point with band energies, 4 runs (10 atoms, 256 k-points): from 14 s (bands at 252 k-points) to 40 s (bands at 320 k-points) on 16 vCPUs (AMD EPYC), summing to 1.8 min.", "BoltzTraP2, band interpolation and Boltzmann transport, 3 runs (10 atoms, 7 bands): from 3 s (50 irreducible k-points) to 4 s (252 irreducible k-points) on 4 vCPUs (Intel Xeon), summing to 11 s.", "Together these used 31 vCPU-minutes."]}}